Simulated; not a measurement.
{"formula": "K3TlY2O6", "space_group": "C2/m", "property": "relaxed structure and formation energy", "method": {"name": "r²SCAN", "program": "dft", "known_error": "On oxides and halides in our tests, it missed measured formation enthalpies by 0.07 eV per atom and volumes by 1% on average. Its competing phases and elements may have used any of our builds. Put on one zero, their energies agreed within 0.13 meV per atom in nine of ten, but about one magnetic run in fifty ended in another state."}, "notes": ["A learned potential took the relaxation's first steps, and DFT finished it. No distortion of lower symmetry was looked for, except any that an order of spins or orbitals brings, so the crystal may be unstable against one.", "The values with spin–orbit coupling rest on a further run, with no atom moved. All the others leave it out.", "The hull is built from a list of measured and predicted phases of these elements, in the same method. Most of those were relaxed by a learned potential and then loosely by DFT, which in a few left the potential's cell as it was.", "In our tests the cohesive energies of 22 transition metals missed by 0.4 eV per atom on average, and a compound carries its elements' errors in proportion.", "Without spin–orbit coupling, which lowers free atoms of Tl, Pb, Bi and Po, the cohesive energy is too high.", "A label such as K1 counts that element's sites, in the structure's order.", "The formation energy is relative to bcc K, hcp Tl, hcp Y (ferromagnetic in r²SCAN, unlike the real metal; the moments lower that metal by about 40 meV per Y atom) and O₂ molecules.", "Our list of phases has no other structure of this formula, so none was compared.", "The gap in r²SCAN is typically 20 to 30% too narrow, by our tests."], "values": {"formation_energy_eV_per_atom": -2.384, "energy_above_hull_meV_per_atom": 20, "cohesive_energy_eV_per_atom": 4.88, "band_gap_eV": 2.55, "gap_is_direct": false, "least_direct_gap_eV": 2.63, "density_g_per_cm3": 5.17, "volume_Å3_per_atom": 15.94, "magnetic_order": "none", "formation_energy_with_spin_orbit_eV_per_atom": -2.376, "band_gap_with_spin_orbit_eV": 2.55, "least_direct_gap_with_spin_orbit_eV": 2.63, "dimensions_of_bonding": 3, "is_polar": false, "nearest_neighbours_Å": {"Y–O": 2.3, "Tl–O": 2.35, "K–O": 2.73}, "neighbours": {"K1": "6 O (2 at 2.73 and 4 at 2.77 Å) [KO₆ octahedron, angles 77 to 103°]", "K2": "6 O (4 at 2.75 and 2 at 2.77 Å) [KO₆ octahedron, angles 76 to 105°]", "Tl": "6 O (2 at 2.35 and 4 at 2.36 Å) [TlO₆ octahedron, angles 83 to 97°]", "Y": "6 O at 2.30 Å [YO₆ octahedron, angles 83 to 96°]", "O1": "2 Y at 2.30 Å, 1 Tl at 2.35 Å and 3 K (1 at 2.73 and 2 at 2.75 Å)", "O2": "2 Y at 2.30 Å, 1 Tl at 2.36 Å and 3 K (1 at 2.75 and 2 at 2.77 Å)"}, "shortest_distances_of_other_pairs_Å": {"K–K": 3.37, "Tl–Y": 3.44, "Y–Y": 3.44, "K–Tl": 3.66, "K–Y": 3.68}, "lowest_mixture_of_other_formulas": [{"formula": "KYO2", "space_group": "R-3m", "share_of_atoms": 0.667, "formation_energy_eV_per_atom": -3.015, "structure_is_from": "the Materials Project"}, {"formula": "KTlO2", "space_group": "R-3m", "share_of_atoms": 0.333, "formation_energy_eV_per_atom": -1.182, "structure_is_from": "the Materials Project"}], "energy_above_that_mixture_meV_per_atom": 20}, "structure": {"cell": {"a": 5.967, "b": 10.334, "c": 6.512, "beta": 107.73}, "sites": [["K", "2a", 0, 0, 0], ["K", "4g", 0, 0.3372, 0], ["Tl", "2d", 0, 0.5, 0.5], ["Y", "4h", 0, 0.1669, 0.5], ["O", "4i", 0.2237, 0, 0.6914], ["O", "8j", 0.2341, 0.3299, 0.6923]], "relaxed_in": "r²SCAN", "before_relaxation": {"source": "a calculated one from the Alexandria database", "space_group": "C2/m", "cell": {"a": 6.039, "b": 10.456, "c": 6.591, "beta": 107.73}, "sites": [["K", "2a", 0, 0, 0], ["K", "4g", 0, 0.3369, 0], ["Tl", "2d", 0, 0.5, 0.5], ["Y", "4h", 0, 0.1669, 0.5], ["O", "4i", 0.2221, 0, 0.6919], ["O", "8j", 0.235, 0.3291, 0.6924]]}}, "notes_on_the_results": {"notes": ["Through its 6 O, Tl shares edges with 6 Y. Through its 6 O, Y shares edges with 3 Tl and 3 Y. That count leaves out K.", "No moments survive from a start with parallel spins.", "The band gap is indirect, from a point near k = (0.37, 0.41, −0.17) to Γ. The least direct gap lies at Γ. Here k is in the reciprocal axes of the conventional cell."]}, "run_times": {"relaxation_and_ground_state": ["The learned potential PET-MAD, first guess at the structure, which DFT may not use (12 atoms): 13 s on 4 vCPUs (AMD EPYC).", "r²SCAN single point, 3 runs (12 atoms): from 10 s (32 k-points) to 40 s (192 k-points) on 4 vCPUs (Intel Xeon), summing to 64 s.", "r²SCAN relaxation (12 atoms, 48 k-points, 5 steps): 10 s on 4 vCPUs (Intel Xeon).", "r²SCAN single point with band energies (12 atoms, 48 k-points, bands at 119 k-points): 15 s on 16 vCPUs (Intel Xeon).", "r²SCAN single point with band energies, 3 runs (12 atoms, 48 k-points): from 7 s (bands at 17 k-points) to 10 s (bands at 53 k-points) on 4 vCPUs (Intel Xeon), summing to 25 s.", "r²SCAN+SOC single point with band energies (12 atoms, 32 k-points, bands at 11 k-points): 10 s on 16 vCPUs (Intel Xeon).", "Together these used 14 vCPU-minutes."]}}